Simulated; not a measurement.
{"formula": "Tl2TcBr2Cl4", "space_group": "I4/mmm", "property": "magnetic ordering temperature, exchange couplings and magnons", "method": {"name": "r²SCAN+rVV10 fit to collinear orders' energies, with a classical Monte Carlo", "program": "The DFT code and UppASD 6.0.2", "known_error": "On insulators in our tests, it came within a quarter of the measured ordering temperature for 8 of 17, and was mostly too high."}, "notes": ["The couplings are from the energies of collinear orders, with the relaxed crystal held. 10 runs were made, in cells of up to 36 atoms. The k-meshes have 12 to 24 points.", "The magnons are from linear spin-wave theory without anisotropy.", "The Curie–Weiss temperature is much rougher than an ordering temperature, and can have the wrong sign where couplings compete.", "A coupling's neighbours are the number of such pairs that an atom of its first site has, on average.", "With the same couplings, quantum spins S would have mean-field and Curie–Weiss temperatures (S + 1)/S times as large as these classical ones.", "The values leave out spin–orbit coupling.", "The remaining notes are on the crystal's structure and ground state.", "Without a U, the gap in r²SCAN+rVV10 of a compound with moments on an open d shell can be several times too narrow.", "With spin–orbit coupling a gap in r²SCAN+rVV10 is usually too narrow, so it needn't be nearer the real one than the gap without.", "r²SCAN+rVV10 can choose the wrong magnetic order, or give one to a crystal that really has none."], "caution": "Some of these results are doubtful; see the notes after them.", "structure": {"cell": {"a": 6.954, "c": 10.037}, "sites": [["Tl", "4d", 0, 0.5, 0.25], ["Tc", "2a", 0, 0, 0], ["Br", "4e", 0, 0, 0.2502], ["Cl", "8h", 0.2392, 0.2392, 0]], "relaxed_in": "r²SCAN+rVV10", "starting_structure": "a calculated one from the Alexandria database"}, "values": {"neel_temperature_K": 18, "mean_field_temperature_K": 34, "curie_weiss_temperature_K": -87, "model_keeps_the_order": true, "magnon_bandwidth_meV": 10, "fastest_magnon_speed_km_per_s": 7.9, "slowest_magnon_speed_km_per_s": 1.9, "mean_spins_with_what_they_induce_μB": {"Tc": 3.0}, "chief_couplings": [{"pair": "Tc–Tc", "distance_Å": 6.95, "neighbours": 4, "spins": "parallel", "J_meV": -1.71}, {"pair": "Tc–Tc", "distance_Å": 7.03, "neighbours": 8, "spins": "opposed", "J_meV": -1.95}]}, "ground_state": {"method": "r²SCAN+rVV10", "program": "dft", "energy_above_hull_meV_per_atom": 2, "magnetic_order": "antiferromagnetic"}, "notes_on_the_results": {"notes": ["They are fitted to E = −Σ J e·e over pairs of unit vectors, so a positive J favours parallel spins. There are 2 couplings, out to 7.0 Å, which take in those of longer bonds. The fit misses the energies by 0.06 meV per spin, where those energies span 16 meV per spin.", "All of one atom's couplings add up to: Tc +8.75 meV. In such a sum each counts as positive where it favours this order. In the model, parallel spins lie 16 meV per spin above this order, with the structure held.", "In the model this order is stable against every small turn, so no spiral, canting or other order lies lower.", "Couplings that oppose this order cancel 44% of those that favour it. The Monte Carlo's figure is sensitive to errors in that share.", "The remaining notes are on the crystal's structure and ground state.", "The crystal's relaxation began in space group C2/m with 9 atoms in the primitive cell, and ended within 0.03 Å of the higher symmetry of space group I4/mmm."]}, "run_times": {"this_property": ["r²SCAN+rVV10 single point, 10 runs (spin-polarised): from 8 s (18 atoms, 24 k-points) to 35 s (36 atoms, 12 k-points) on 16 vCPUs (Intel Xeon), summing to 2.6 min.", "UppASD, classical Heisenberg Monte Carlo temperature scan with the model's ground state and spin waves (2 spins and 12 couplings per cell, supercells of some thousands of spins): 19 s on 16 vCPUs (AMD EPYC).", "Together these used 47 vCPU-minutes."]}}